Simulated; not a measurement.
{"formula": "Bi3In5S12", "space_group": "C2/m", "property": "doping limits", "method": {"name": "r²SCAN supercells of the charged native defects, at one k-point, corrected for their size, and set against HSE06's band edges", "program": "VASP 6.6.1, with our DFT code for the band edges and the permittivity, and pydefect 0.10.1 for the correction", "known_error": "Where two crystals' limits differed by 0.75 eV or more, the one with the lower value had reached the higher measured carrier density in 26 of 26 p-type pairs, mostly against three oxides, and 36 of 47 n-type ones, and in wide gaps the limits can be too hopeful by 0.7 eV or more."}, "notes": ["The limits are from vacancies of Bi, In and S; interstitial Bi, In and S; the antisites S on Bi, S on In, Bi on In, In on S, Bi on S and In on Bi. Of the sites of In and S, only three each were calculated. Net charges are in brackets, with any spin. With its electrons paired, each is taken at its usual charges, or, if it has none, at growing charges of both signs, up to one that is too great for it, and beyond 4 only as far as its ions' full charges lead. Unpaired electrons are tried where one of those states has a level for them. A listed state needn't be the defect's stable one anywhere in the gap, and at a high charge may include carriers that the host traps beside it. The supercell has 120 atoms, and its images lie 11.7 Å apart. There, at one mean-value k-point, away from Γ, VASP relaxed 86 defect structures with PBEsol, and then, with r²SCAN, each defect's best at each charge that it held. A relaxation stops, often at its first step in the second functional, once it is predicted to gain under 4 meV more in the first or 8 meV in the second, and that gain is counted. One that runs out of steps may have up to 50 meV left. The size correction (after Kumagai and Oba) uses a static permittivity of 28 to 62 by axis.", "A limit is the Fermi level at which the first of these native defects costs nothing, and says nothing of whether a dopant dissolves or is shallow.", "The remaining notes are on the crystal's structure and ground state.", "With spin–orbit coupling a gap in r²SCAN is usually too narrow, so it needn't be nearer the real one than the gap without."], "caution": "Some of these results are doubtful; see the notes after them.", "values": {"host_band_gap_eV": 2.09, "p_type_limit_above_valence_band_eV": 0.97, "n_type_limit_below_conduction_band_eV": 0.37, "growth_for_these_limits": "the best for each doping"}, "structure": {"cell": {"a": 33.423, "b": 3.892, "c": 14.464, "beta": 90.36}, "sites": [["Bi", "4i", 0.1344, 0, 0.4855], ["Bi", "4i", 0.3228, 0, 0.7699], ["Bi", "4i", 0.447, 0, 0.2902], ["In", "2a", 0, 0, 0], ["In", "2c", 0, 0, 0.5], ["In", "4i", 0.0698, 0, 0.22], ["In", "4i", 0.2179, 0, 0.9161], ["In", "4i", 0.3264, 0, 0.2799], ["In", "4i", 0.4022, 0, 0.0059], ["S", "4i", 0.0057, 0, 0.3187], ["S", "4i", 0.0621, 0, 0.9013], ["S", "4i", 0.1144, 0, 0.6816], ["S", "4i", 0.1251, 0, 0.1028], ["S", "4i", 0.193, 0, 0.3482], ["S", "4i", 0.2217, 0, 0.7372], ["S", "4i", 0.2277, 0, 0.0902], ["S", "4i", 0.3185, 0, 0.4591], ["S", "4i", 0.3376, 0, 0.1016], ["S", "4i", 0.397, 0, 0.6897], ["S", "4i", 0.4472, 0, 0.4729], ["S", "4i", 0.4661, 0, 0.8947]], "relaxed_in": "r²SCAN", "starting_structure": "a calculated one from the Materials Project"}, "ground_state": {"method": "r²SCAN", "program": "our DFT code", "energy_above_hull_meV_per_atom": 10, "magnetic_order": "none"}, "notes_on_the_results": {"notes": ["Aligned by the mean electrostatic potential, HSE06's valence-band top lies 0.33 eV below r²SCAN's, and its conduction-band bottom 0.12 eV above r²SCAN's, whose gap is 1.64 eV with the supercell's settings. These values leave out spin–orbit coupling, which narrows the ground state's gap by 0.12 eV. The chemical potentials are bounded by the crystal's competing phases, calculated in our DFT code with r²SCAN at 0 K. Any lower form of its own formula is ignored. These energies put the crystal 10 meV per atom above its competing phases of other formulas, which is within the functional's error, so it is taken as level with them, which narrows the chemical potentials' range or fixes them.", "p-type limit: 0.97 eV, counted from the valence-band top into the gap. With the Fermi level there, interstitial Bi (3+) costs nothing. This is with chemical potentials, counted from the elements at 0 K, of −1.10 eV for Bi, −1.92 eV for In and 0.00 eV for S, in equilibrium with elemental S, solid In₂S₃ from the Materials Project and solid BiInS₃ (structure by analogy). The limit depends on how stable solid BiInS₃ really is, for which only a predicted structure was used.", "In that growth, with the Fermi level at the valence-band top, the formation energies, in the order in which the donors would pin it, are −2.90 eV for interstitial Bi (3+), −1.56 eV for the S vacancy (2+), −2.18 eV for interstitial In (3+), −0.96 eV for interstitial In (2+, spin 1/2), −2.37 eV for In on S (5+), −1.33 eV for In on S (3+), −1.74 eV for In on S (4+, spin 1/2), −0.05 eV for S on Bi (+), 0.31 eV for In on S (2+, spin 1/2), 0.16 eV for interstitial In (+), 1.29 eV for S on In (+) and 1.83 eV for In on S (+). Interstitial Bi (3+) has 4 S at 2.65 to 2.89 Å.", "n-type limit: 0.37 eV, counted from the conduction-band bottom into the gap. With the Fermi level there, the In vacancy (3−) costs nothing. This is with chemical potentials, counted from the elements at 0 K, of 0.00 eV for Bi, −0.82 eV for In and −0.73 eV for S, in equilibrium with elemental Bi, solid In₂S₃ from the Materials Project and solid BiInS₃ (structure by analogy). The limit depends on how stable solid BiInS₃ really is, for which only a predicted structure was used.", "In that growth, with the Fermi level at the conduction-band bottom, the formation energies, in the order in which the acceptors would pin it, are −1.12 eV for the In vacancy (3−), −1.03 eV for the Bi vacancy (3−), −0.16 eV for In on Bi (2−), 0.50 eV for the Bi vacancy (2−, spin 1/2), 0.27 eV for In on Bi (−, spin 1/2), 0.33 eV for Bi on S (−), 0.96 eV for the S vacancy (2−), 1.62 eV for In on S (3−), 2.11 eV for interstitial S (2−), 2.14 eV for In on S (2−, spin 1/2), 1.46 eV for the S vacancy (−, spin 1/2), 2.20 eV for interstitial S (−, spin 1/2) and 2.35 eV for In on S (−). Around the In vacancy (3−), its 6 nearest S (at first 2.65 Å away) move by up to 0.2 Å outwards and 0.1 Å inwards.", "Interstitial Bi (5+), interstitial Bi (4+), S on In (3+), S on In (2+), Bi on In (2+) and Bi on In (+) are left out, since each doesn't hold that charge here, and takes electrons from the valence band or from distant atoms. Whether a defect holds a charge was tested only in PBEsol or r²SCAN, so a state that is left out might be held with the Fermi level between r²SCAN's band edge and HSE06's. A hole or an electron in a wide orbital that is made of a band's own states is taken to move with that band's edge from r²SCAN to HSE06. The formation energies above include that change, which is 0.12 eV for interstitial S (−, spin 1/2).", "The remaining notes are on the crystal's structure and ground state.", "The ground state's band edges weren't searched for again with spin–orbit coupling, so its gap with that may be too wide.", "Spin–orbit coupling narrows the gap in r²SCAN little, if at all. In our tests on such compounds of Pb, Bi or Po, that gap was typically 20 to 30% narrower than HSE06's, which may itself be too wide."]}, "run_times": {"this_property": ["Our DFT code, r²SCAN single point (40 atoms, 20 k-points): 7 s on 16 vCPUs (AMD EPYC).", "Our DFT code, HSE06 single point with band energies (40 atoms, 10 k-points, bands at 4 k-points): 4.7 min on 32 vCPUs (AMD EPYC).", "Our DFT code, r²SCAN single point with band energies (40 atoms, 40 k-points, bands at 4 k-points): 12 s on 16 vCPUs (AMD EPYC).", "Our DFT code, r²SCAN DFPT Γ-point phonons, permittivity and Born charges with their ground state (40 atoms, 40 k-points, further k-points of its own for the field's response): 10 min on 16 vCPUs (AMD EPYC).", "Our DFT code, r²SCAN DFPT Γ-point phonons with their ground state (40 atoms, 96 k-points): 39 min on 16 vCPUs (AMD EPYC).", "pydefect, finite-size charge corrections, 111 runs: 2 to 5 s each on 4 vCPUs, summing to 4.8 min.", "Its runs, timed or not, include those on the perfect crystal, and any on an element, but not those behind its hull of competing phases."]}}